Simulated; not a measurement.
{"formula": "Tl2PtF5", "space_group": "Immm", "property": "refractive index and optical absorption", "method": {"name": "r²SCAN by independent particles, moved to HSE06's gap, without excitons, local fields, phonons or spin–orbit coupling", "program": "dft", "known_error": "We have no test on magnets, and in our tests on 54 other crystals with direct gaps over 1.2 eV, it missed the refractive index measured below the gap by 3% on average."}, "notes": ["Spin–orbit coupling, which is left out, may change the gap and this spectrum.", "The onsets share the error of HSE06's gap. In our one test on a magnet of a 4d or 5d metal HSE06's gap was about 2 eV wider than the measured one, and in 44 magnetic insulators of 3d metals it missed by 0.7 eV on average.", "The remaining notes are on the crystal's structure and ground state.", "r²SCAN can choose the wrong magnetic order, or give one to a crystal that really has none."], "caution": "Some of these results are doubtful; see the notes after them.", "values": {"refractive_index_at_long_wavelengths": 2.17, "electronic_permittivity": 4.71, "refractive_index_at_589_nm": 2.67, "refractive_index_at_589_nm_by_polarisation": {"along a": 3.79, "along b": 1.83, "along c": 1.93}, "birefringence_at_long_wavelengths": 0.92, "birefringence_at_589_nm": 1.96, "abbe_number": null, "onset_of_direct_absorption_at_1_per_μm_eV": 2.59, "onset_above_band_gap_eV": 0.01, "onset_of_direct_absorption_at_10_per_μm_eV": 2.59, "direct_absorption_at_589_nm_per_μm": 0, "efficiency_of_an_ideal_solar_cell_0.5_μm_thick_by_direct_absorption_percent": 10.9}, "structure": {"cell": {"a": 4.503, "b": 5.923, "c": 11.07}, "sites": [["Tl", "4i", 0, 0, 0.3453], ["Pt", "2a", 0, 0, 0], ["F", "2b", 0, 0.5, 0.5], ["F", "8l", 0, 0.2296, 0.1303]], "relaxed_in": "r²SCAN", "starting_structure": "a calculated one from the Alexandria database"}, "ground_state": {"method": "r²SCAN", "program": "dft", "energy_above_hull_meV_per_atom": 99, "magnetic_order": "antiferromagnetic"}, "notes_on_the_results": {"notes": ["Every transition is moved up by 1.44 eV, which makes the least direct gap 2.59 eV, as in HSE06. That is also its band gap, to within 0.02 eV.", "The transition across r²SCAN's least direct gap is allowed: its Kane energy 2|p|²/m is 2.72 eV, as a mean over polarisations (8.2 along a, 0.00 along b and 0.00 along c).", "Some polarisation reaches 1 per μm at 2.59 eV, and at 4.04 eV all of them do, a spread of 1.45 eV. By axis, it is first reached at 2.59 eV along a, 4.04 eV along b and 3.81 eV along c.", "Up to 10 eV, the mean ε₂, smoothed by 0.1 eV, has peaks of 0.48 at 4.1 eV, 2.6 at 6.0 eV and 5.9 at 8.7 eV.", "The mean index rises by 2.9662 from 656 to 486 nm, for an Abbe number of 0.6, which doesn't count, since the crystal absorbs at or near those wavelengths.", "Sunlight (AM1.5G) offers 5.3 mA/cm² above the band gap of 2.58 eV, of which a film 500 nm thick on a mirror, with no reflection at its front, absorbs 5.2. With only the radiative loss of a perfect absorber with that gap, a film's efficiency would be 10.9%. That is as uncertain as the absorption near the edge.", "The shift exceeds the gap that it corrects, so the strength of the absorption near the edge is uncertain. Where that absorption is strong, the index is uncertain too, even at long wavelengths. In a magnet one shift for all transitions is crude, and those within an ion's own shell, which colour many such crystals, are missing. With Tl, spin–orbit coupling could lower the edge by anything from almost nothing to about 1.2 eV, and no value from this spectrum is corrected for that. If p, d or f levels of Tl and Pt form a band edge, spin–orbit coupling mixes them, which can shrink the spread between polarisations.", "The order of its spins splits polarisations that the given structure makes alike, so the spread of the onsets is unsure, and the birefringence may owe something to that order.", "The remaining notes are on the crystal's structure and ground state.", "Without a U, the gap in r²SCAN of a compound with moments on an open d shell can be several times too narrow.", "The ground state leaves out spin–orbit coupling, which is strong on Pt, and can change or remove the moments, and with them the order and any gap."]}, "run_times": {"this_property": ["HSE06 single point with band energies (16 atoms, 3×3×3 k-mesh, bands at 9 k-points, spin-polarised): 33 s on 16 vCPUs (Intel Xeon).", "r²SCAN single point with independent-particle optics (16 atoms, 128 k-points, 64-point k-mesh for the optics, 148 bands, k·p interpolation between the k-points, spin-polarised): 86 s on 16 vCPUs (Intel Xeon).", "r²SCAN single point with independent-particle optics (16 atoms, 128 k-points, 1 k-point for the optics, 33 empty bands, spin-polarised): 30 s on 16 vCPUs (Intel Xeon).", "Together these used 40 vCPU-minutes."]}}